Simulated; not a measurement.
{"step": "Al(CH3)3Cl* → Al(CH3)3* + Cl*", "face": "Ni₂Al₃(10-11)", "about": "Part of a network of reactions for the thermal atomic layer deposition of Ni2Al3 on itself. The slab was cut from the crystal at rev-vdW-DF2's lattice (a = 4.023, c = 4.895 Å), and is 8.5 Å thick, with its lowest 56% of atoms held and Al outermost. In rev-vdW-DF2 it had the lowest surface energy of 27 endings of 9 low-index faces that aren't polar, each in its smallest cell, at chemical potentials midway between those of the film's equilibria with its two neighbouring solids. In rev-vdW-DF2's tests of this slab with Cl, CO and an adatom, a finer k-mesh than the energies' moved an energy of adsorption by up to 0.01 eV (0.9%), a wider cell (where the site was the same) by 0.01 eV (0.9%), and more held layers by 0.04 eV (2.9%), where the percentages are of those energies' mean size.", "method": "Plane-wave PAW DFT in our DFT code. rev-vdW-DF2 made the structures and vibrations, from starts that learned potentials proposed, and r²SCAN+rVV10, optB88-vdW and RPBE are single points on those structures. optB88-vdW is close kin to rev-vdW-DF2, so their agreement shows little, and RPBE has no dispersion, so it binds large fragments too weakly. A star marks what is adsorbed. Each fragment is alone in its cell on a clean face, where a film that grows is crowded and rough. Energies are electronic, with no zero-point energy unless they say so. The slab is Al60Ni30, with its lowest 50 atoms held, in a cell of 1.21 nm² by 27.5 Å, with a dipole correction. Its k-mesh is 2×2 shifted for structures and 3×3 for energies, which are extrapolated from a Gaussian smearing of 0.2 eV. Each energy had a search for lower electronic states. rev-vdW-DF2's also tested for a magnet, and the other methods have spin only where it found one. Wavenumbers are with the slab held still, so by the reduced mass the stretch of a bond to one of its atoms is too low, by up to about half where that atom is much the lighter. Reactants and products are each at their lowest found, and apart, from runs that aren't among those timed here. For a metal complex that any cycle doses, a whole silane, H2, O2, O3 and N2O, that is only among the forms in which it lands from the gas. Atoms count as bonded within 1.22 times the sum of their covalent radii plus 0.1 Å, and hollows of different stacking aren't told apart.", "search": "The learned potential PET-MAD began 18 scans and 40 guesses with the bonds half made, and refined the lowest, which it also tried at 24 other places. Another learned potential climbed from 32 copies of the lowest tops. DFT tried 3 of the lowest paths, and a lower one may exist. Moves between sites and conformers are taken to be faster than the step. One calculator jumped between all these structures, which is the likely cause of any warning on its trajectory's energy.", "known_errors": ["Against 15 barriers of small molecules on Ru, Rh, Ir and NiAl, derived from measurements (three are those of functionals that match molecular beams, one of them RPBE), the mean absolute error was 0.41 eV (46% of the mean size) in rev-vdW-DF2, 0.50 (55%) in r²SCAN+rVV10, 0.35 (39%) in optB88-vdW and 0.16 (18%) in RPBE. On average rev-vdW-DF2 put the 7 from the gas 0.56 eV (77%) too low, the 5 splittings on the surface 0.29 eV (31%) too low and the 3 recombinations 0.28 eV (22%) too high. In rev-vdW-DF2, 29 differences between them of over 0.2 eV (0.87 on average) were 58% off, and 86% had the right sign. So rev-vdW-DF2 missed our pass mark (0.2 eV and 25%, with differences under 50% off and 85% right in sign). RPBE met it. Trends between faces are barely tested. No measured case had a halogen, a precursor or a large ligand, or was on Mo or a silicide.", "In all 26 whole reactions that were checked against tabulated enthalpies (of metal halides, carbonyls and RuO₄), all four methods put the way from the gaseous precursor to the film too far uphill, by a mean 1.6 to 1.9 eV a molecule (47% to 57% of the mean size). Their spread doesn't show this error, and how it's shared among the steps is unknown.", "A random 162 steps were searched again on PET-MAD alone, about three times as hard and from another seed. In rev-vdW-DF2 its top was over 0.1 eV lower (about 14% of a typical barrier) in 24, and that much higher in 11. Only 10 of the lower ones were converged saddles that lead to the products, and those were at most 0.5 eV lower.", "As a test of the program alone, VASP made r²SCAN+rVV10 single points on the same structures for 1099 steps of smaller fragments without spin. Its barriers differed from our DFT code's by a mean 0.004 eV (0.6% of their mean size), and by at most 0.03."], "outcome": "The top is a saddle that was converged on DFT's forces, with a negative curvature along its mode. DFT relaxations from its two sides gave the structures before and after it. Those could stop at 0.05 eV/Å, so either may be a shelf and no true minimum.", "top_above_the_reactants_eV": {"rev-vdW-DF2": 0.14, "r²SCAN+rVV10": 0.09, "optB88-vdW": 0.23, "RPBE": 0.47, "range": "0.38 eV, 163% of their mean size (0.14 eV without RPBE)"}, "reaction_energy_eV": {"rev-vdW-DF2": -0.32, "r²SCAN+rVV10": -0.34, "optB88-vdW": -0.26, "RPBE": -0.2, "range": "0.14 eV, 50% of their mean size (0.08 eV without RPBE)", "signs": "agree"}, "rates": {"about": "By transition-state theory, at kT/h over the highest in free energy of the top and the two sides, with no tunnelling, diffusion or count of equivalent paths. Where two fragments meet, a constant is per site, and is to be multiplied by both coverages. The adsorbate's atoms vibrate harmonically on a rigid slab, with imaginary modes and those under 50 cm⁻¹ raised to that, which understates the entropy of what is loosely bound.", "°C": [200, 300, 400], "forward": {"rev-vdW-DF2_zero_point_change_to_the_top_eV": -0.01, "rev-vdW-DF2_prefactor_over_the_top_at_300_°C_per_s": "1.5e+11", "log10_rate_constant_per_s": {"rev-vdW-DF2": [9.8, 10.1, 10.2], "r²SCAN+rVV10": [10.3, 10.5, 10.6], "optB88-vdW": [8.8, 9.2, 9.5], "RPBE": [6.3, 7.2, 7.8], "range": [4.0, 3.3, 2.8], "range_without_RPBE": [1.5, 1.3, 1.1]}}, "backward": {"rev-vdW-DF2_zero_point_change_to_the_top_eV": 0.02, "rev-vdW-DF2_prefactor_over_the_top_at_300_°C_per_s": "2.8e+11", "log10_rate_constant_per_s": {"rev-vdW-DF2": [6.4, 7.2, 7.8], "r²SCAN+rVV10": [6.7, 7.5, 8.1], "optB88-vdW": [6.1, 7.0, 7.6], "RPBE": [4.1, 5.4, 6.3], "range": [2.6, 2.1, 1.8], "range_without_RPBE": [0.6, 0.5, 0.5]}}}, "in_rev-vdW-DF2": {"apart": {"Al(CH3)3Cl*": "C to 1 Al; Cl to 1 Al", "Al(CH3)3*": "Al to 4 Al; C to 1 Al", "Cl*": "Cl to 2 Al"}, "along_the_path": {"before": {"eV_against_the_top_on_the_structures_mesh": -0.01, "parting_Al1–Cl14_Å": 2.77, "bonded": "Al to 4 Al; C to 1 Al (×2); Cl to 1 Al"}, "top": {"eV_against_the_top_on_the_structures_mesh": 0.0, "parting_Al1–Cl14_Å": 3.1, "bonded": "Al to 4 Al; C to 1 Al (×2); Cl to 1 Al"}, "after": {"eV_against_the_top_on_the_structures_mesh": -0.22, "parting_Al1–Cl14_Å": 4.49, "bonded": "Al to 4 Al; C to 1 Al (×2); Cl to 1 Al"}}, "at_the_top": {"bonds_to_the_slab_Å": {"Al1–Al(s)": [2.72, 2.75, 3.01, 3.15], "C2–Al(s)": [2.21], "C10–Al(s)": [2.22], "Cl14–Al(s)": [2.29]}, "own_bonds_Å": {"Al1–C2": 2.18, "Al1–C6": 1.98, "Al1–C10": 2.17}, "bader_charge_e": -1.49, "bader_charges_e": {"Al1": 1.72, "C2": -0.88, "C6": -0.69, "C10": -0.9, "Cl14": -0.84}, "work_function_eV": {"clean": 3.87, "with_it": 3.9}, "largest_move_of_a_slab_atom_Å": 0.34, "wavenumbers_cm-1": "18 77 82 98 106 116 144 158 165 188 211 236 246 264 318 369 383 520 553 602 637 659 677 682 1171 1195 1215 1370 1372 1381 1390 1396 1409 2886 2898 2917 2942 2945 2987 3009 3011 3022", "structure_Å": "Al1 0.00 0.00 2.16; C2 1.76 -1.28 2.29; H3 2.26 -2.20 1.94; H4 2.55 -0.61 2.68; H5 1.18 -1.65 3.16; C6 0.24 0.99 3.85; H7 1.25 1.44 3.88; H8 -0.49 1.81 3.94; H9 0.14 0.35 4.74; C10 -1.33 -1.69 2.43; H11 -2.41 -1.86 2.32; H12 -1.33 -1.14 3.40; H13 -0.84 -2.66 2.63; Cl14 -2.91 1.07 2.24; Al(s) 0.59 1.67 0.06; Al(s) -1.42 -1.80 0.22; Al(s) 1.54 -0.93 0.12; Al(s) -2.09 1.15 0.11"}}, "doubts": ["Some of these results are doubtful; see the notes after them."], "notes_on_the_results": {"doubts": ["On a rigid slab the saddle has no imaginary mode, so its lowest one is left out of the rates."]}, "run_times": ["a search for a fragment's poses with the learned potential PET-MAD (104 atoms): 1,334 s on 16 vCPUs (Intel Xeon).", "a search for a step's saddles with the learned potential PET-MAD (104 atoms): 699 s on 16 vCPUs (AMD EPYC).", "rev-vdW-DF2 search for a saddle and its ends in our DFT code, with the learned potential PET-MAD choosing the steps, 2 runs (104 atoms): 698 to 1,069 s each on 16 vCPUs (AMD EPYC, Intel Xeon).", "rev-vdW-DF2 relaxation of a slab in our DFT code (90 atoms): 31 s on 16 vCPUs (AMD EPYC).", "rev-vdW-DF2 single point on a slab in our DFT code, with a search for lower electronic states, 3 runs (90 to 104 atoms): 22 to 587 s each on 16 vCPUs (AMD EPYC, Intel Xeon).", "r²SCAN+rVV10 single point on a slab in our DFT code, with a search for lower electronic states, 2 runs (90 to 104 atoms): 209 to 321 s each on 16 vCPUs (Intel Xeon).", "optB88-vdW single point on a slab in our DFT code, with a search for lower electronic states, 2 runs (90 to 104 atoms): 101 to 123 s each on 16 vCPUs (AMD EPYC, Intel Xeon).", "RPBE single point on a slab in our DFT code, with a search for lower electronic states, 2 runs (90 to 104 atoms): 140 to 205 s each on 16 vCPUs (Intel Xeon).", "searches for saddles and their ends with a learned potential, and not DFT (104 atoms): 13 s on one shared H100.", "rev-vdW-DF2 force constants of an adsorbate by finite differences in our DFT code, 3 runs (104 atoms): 494 to 1,234 s each on 16 vCPUs (AMD EPYC, Intel Xeon)."]}